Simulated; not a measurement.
{"series": "ZrO2 with 2n Gd on cation sites and n anion vacancies, in a cell of 32 formula units, as a (111) film at +2% strain", "what_changes": "the number n", "about": "These values are gathered from the members' own records, and the series may have further members that aren't given here. A pair of members is compared in the methods that have both. The methods disagree on it if two put it in opposite orders, each by more than any stated margin, and it's otherwise too close to tell if one is within that margin. Signs are counted likewise. A percentage is null where the mean size is within the margin. Agreement between methods doesn't show that they're right.", "quantities": [{"quantity": "the monoclinic (P2₁/c) phase's energy over that of the polar phase in the film's named orientation, in meV per formula unit"}, {"quantity": "the tetragonal (P4₂/nmc) phase's energy over that of the polar phase in the film's named orientation, in meV per formula unit"}, {"quantity": "the best-oriented polar phase's energy over that of the polar phase in the film's named orientation, in meV per formula unit"}, {"quantity": "the polar phase's gap, in eV", "methods_and_checks": ["DFT, from structures that the learned potential PET-MAD proposed. Each semilocal functional has its own relaxations, and any other method is a single point on those of r²SCAN+rVV10. A film is a bulk cell, strained from its own composition's stress-free polar phase. The gap counts a defect's level. The nearest checks against measurements follow. The HSE06 gap, against a film of Hf0.5Zr0.5O2: 6% too high on 1 value (mark 10%). This met our marks."], "agreement": {"margin": 0.03, "all methods": {"on_each_pair's_order": {"agree": 2, "disagree": 0, "too_close_to_tell": 1}}, "r²SCAN against r²SCAN+rVV10": {"on_each_pair's_order": {"agree": 2, "disagree": 0, "too_close_to_tell": 1}, "mean_difference": 0.0367, "mean_absolute_difference_as_percent_of_the_mean_size": 0.9}, "PBEsol against r²SCAN+rVV10": {"on_each_pair's_order": {"agree": 2, "disagree": 0, "too_close_to_tell": 1}, "mean_difference": -0.467, "mean_absolute_difference_as_percent_of_the_mean_size": 11.3}, "HSE06 against r²SCAN+rVV10": {"on_each_pair's_order": {"agree": 2, "disagree": 0, "too_close_to_tell": 1}, "mean_difference": 1.1, "mean_absolute_difference_as_percent_of_the_mean_size": 26.7}, "LDA against r²SCAN+rVV10": {"on_each_pair's_order": {"agree": 1, "disagree": 0}, "mean_difference": -0.46, "mean_absolute_difference_as_percent_of_the_mean_size": 11.0}}}, {"quantity": "the barrier to uniform reversal by the tetragonal structure, in meV per formula unit"}, {"quantity": "the barrier to uniform reversal across the cation planes, in meV per formula unit"}, {"quantity": "the barrier on the lowest free path found, in meV per formula unit"}, {"quantity": "the polarisation that reverses by the tetragonal structure, in μC/cm²", "methods_and_checks": ["DFT, from structures that the learned potential PET-MAD proposed. Each semilocal functional has its own relaxations, and any other method is a single point on those of r²SCAN+rVV10. A film is a bulk cell, strained from its own composition's stress-free polar phase. The nearest checks against measurements follow, for r²SCAN+rVV10. The polarisation by the tetragonal route, against spontaneous ones inferred from Y-doped HfO2 films: 12% off on 3 values (mark 20%). This met our marks. That polarisation, against √3 times the remanent one of (111) HfO2 films with Ce, Y or Zr: 2.1 times as large on 5 values (mark 20%); the changes are 46% off; 2 of 2 go the right way. This missed our marks. A remanent value counts only the part of a film that is polar and switches."], "agreement": {"margin": 0.3, "all methods": {"on_each_pair's_order": {"agree": 1, "disagree": 0}}, "r²SCAN against r²SCAN+rVV10": {"on_each_pair's_order": {"agree": 1, "disagree": 0}, "mean_difference": -2.2, "mean_absolute_difference_as_percent_of_the_mean_size": 4.9}, "PBEsol against r²SCAN+rVV10": {"on_each_pair's_order": {"agree": 1, "disagree": 0}, "mean_difference": 1.25, "mean_absolute_difference_as_percent_of_the_mean_size": 2.8}, "LDA against r²SCAN+rVV10": {"on_each_pair's_order": {"agree": 1, "disagree": 0}, "mean_difference": 2.75, "mean_absolute_difference_as_percent_of_the_mean_size": 6.2}}}, {"quantity": "the polarisation that reverses across the cation planes, in μC/cm²", "methods_and_checks": ["DFT, from structures that the learned potential PET-MAD proposed. Each semilocal functional has its own relaxations, and any other method is a single point on those of r²SCAN+rVV10. A film is a bulk cell, strained from its own composition's stress-free polar phase. The nearest checks against measurements follow, for r²SCAN+rVV10. The polarisation by the tetragonal route, against spontaneous ones inferred from Y-doped HfO2 films: 12% off on 3 values (mark 20%). This met our marks. That polarisation, against √3 times the remanent one of (111) HfO2 films with Ce, Y or Zr: 2.1 times as large on 5 values (mark 20%); the changes are 46% off; 2 of 2 go the right way. This missed our marks. A remanent value counts only the part of a film that is polar and switches."], "agreement": {"margin": 0.3, "all methods": {"on_each_pair's_order": {"agree": 1, "disagree": 0}}, "r²SCAN against r²SCAN+rVV10": {"on_each_pair's_order": {"agree": 1, "disagree": 0}, "mean_difference": 1.65, "mean_absolute_difference_as_percent_of_the_mean_size": 2.3}, "PBEsol against r²SCAN+rVV10": {"on_each_pair's_order": {"agree": 1, "disagree": 0}, "mean_difference": -0.45, "mean_absolute_difference_as_percent_of_the_mean_size": 0.6}, "LDA against r²SCAN+rVV10": {"on_each_pair's_order": {"agree": 1, "disagree": 0}, "mean_difference": -0.1, "mean_absolute_difference_as_percent_of_the_mean_size": 1.4}}}]}